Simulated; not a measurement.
{"formula": "MgRh4Sn3", "space_group": "I4/mmm", "property": "electric field gradients and quadrupole couplings", "method": {"name": "r²SCAN", "program": "dft", "known_error": "In our tests on 74 crystals, 83 quadrupole couplings of various elements lay typically 10% from the measured ones, and within 25% four times in five, though small ones can be far off."}, "notes": ["The gradients are for atoms at rest. Vzz is the tensor's principal value of largest size. A coupling is the size of eQVzz/h, for the isotope's tabulated quadrupole moment Q (Stone, IAEA, INDC(NDS)-0833, 2021). A site's number counts its element's sites in the structure's order.", "Spin–orbit coupling is left out, which can move the gradients at and beside Sn. In our tests it moved some heavy elements' by next to nothing, and Bi's in Bi₂Se₃ by over half."], "caution": "Some of these results are doubtful; see the notes after them.", "values": {"sites": {"Mg": {"Vzz_1e21_V_per_m2": -0.48, "asymmetry": 0.0, "Vzz_axis": "along c", "isotope": "25Mg", "quadrupole_coupling_size_MHz": 2.33, "highest_NQR_line_MHz": 0.699}, "Rh": {"Vzz_1e21_V_per_m2": 1.34, "asymmetry": 0.95}, "Sn1": {"Vzz_1e21_V_per_m2": 0.95, "asymmetry": 0.0}, "Sn2": {"Vzz_1e21_V_per_m2": -8.15, "asymmetry": 0.0}}}, "structure": {"cell": {"a": 4.35, "c": 13.765}, "sites": [["Mg", "2a", 0, 0, 0], ["Rh", "8g", 0, 0.5, 0.1264], ["Sn", "2b", 0, 0, 0.5], ["Sn", "4e", 0, 0, 0.2467]], "relaxed_in": "r²SCAN", "starting_structure": "a calculated one from the Alexandria database"}, "ground_state": {"method": "r²SCAN", "program": "dft", "energy_above_hull_meV_per_atom": 98, "magnetic_order": "none"}, "notes_on_the_results": {"notes": ["At Rh, Sn1 and Sn2, a coarser mesh of k-points may change the gradient by up to a quarter, or by 0.04 × 10²¹ V/m² where it is small.", "Where the asymmetry is near 1, Vzz's sign and axis say little."]}, "run_times": {"this_property": ["r²SCAN single point with electric field gradients (8 atoms, 3,087 k-points): 19 s on 16 vCPUs (Intel Xeon).", "r²SCAN single point with electric field gradients (8 atoms, 1,728 k-points): 46 s on 4 vCPUs (Intel Xeon).", "Together these used 8.1 vCPU-minutes."]}}